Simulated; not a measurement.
{"formula": "Cu2ZnF8", "space_group": "P2_1/c", "property": "band gap", "method": {"name": "HSE06, without phonons or spin–orbit coupling, but for the values that name the coupling", "program": "dft", "known_error": "In our one test on a compound with trivalent Cu, Ag or Au, the mixed-valent AgO, HSE06's gap was a few tenths of an eV narrower than the measured one, though it often overstates other metals' gaps between d levels."}, "notes": ["If this gap lies between the filled and the empty d levels of Cu, HSE06 may overstate it, since in pyrite it sets such levels over 1 eV farther apart than GW does (Zhang and Jiang, 2021, Front. Chem. 9, 747972).", "Coordinates of k are in the reciprocal axes of the conventional cell."], "values": {"band_gap_eV": 3.1, "gap_type": "indirect", "valence_top_at": "zone-boundary point k = (0, 0.5, 0.5)", "conduction_bottom_at": "zone-boundary point k = (0.5, 0, 0)", "least_direct_gap_eV": 3.16, "least_direct_gap_at": "zone-boundary point k = (0.5, 0, 0)", "band_gap_with_spin_orbit_eV": 3.09}, "structure": {"cell": {"a": 5.303, "b": 4.926, "c": 10.636, "beta": 108.76}, "sites": [["Cu", "4e", 0.3719, 0.2404, 0.3148], ["Zn", "2a", 0, 0, 0], ["F", "4e", 0.0859, 0.2029, 0.1736], ["F", "4e", 0.1715, 0.2224, 0.4193], ["F", "4e", 0.3413, 0.7154, 0.5452], ["F", "4e", 0.4293, 0.7493, 0.2884]], "relaxed_in": "r²SCAN", "starting_structure": "a guess, made by putting other elements into another crystal's structure, and relaxing or resizing it with learned potentials"}, "ground_state": {"method": "r²SCAN", "program": "dft", "energy_above_hull_meV_per_atom": 94, "band_gap_eV": 0.96, "magnetic_order": "none"}, "notes_on_the_results": {"notes": ["The gap with spin–orbit coupling is HSE06's, less the 0.01 eV that the coupling takes from the gap in r²SCAN on this structure.", "In hindsight, the test on AgO probably shows no error of HSE06's."]}, "run_times": {"this_property": ["HSE06 single point with band energies (22 atoms, 64 k-points, bands at 3 k-points): 61 s on 16 vCPUs (AMD EPYC).", "r²SCAN+SOC single point with band energies (22 atoms, 60 k-points, with a search for the band edges over many further k-points): 28 s on 16 vCPUs (AMD EPYC).", "Together these used 24 vCPU-minutes.", "Of these, the runs added for a study of the band edges with spin–orbit coupling (methods run: r²SCAN+SOC) used 7.5 vCPU-minutes.", "A calculation may also rest on runs that weren't added for it."]}}